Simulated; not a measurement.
{"film": "organosilicate glass (SiCOH) with two methyl groups to three Si", "gas": "H₂", "method": "Plane-wave PAW DFT in VASP 6.6.1, at Γ, in fixed periodic cells with one neutral molecule or atom of the gas. The learned potential PET-MAD-S 1.6, with D3, proposed the sites and paths, and chose the optimiser's steps. Any structure here was then relaxed on r²SCAN+rVV10's own forces, with a cutoff of 400 eV and VASP's standard PAW datasets for most non-metals. Those settings also gave the vibrations, and leave multiple bonds such as N₂'s about 1% too long. Energies are single points at those structures, with more accurate datasets and a cutoff of 600 eV, in r²SCAN+rVV10, rev-vdW-DF2, PBE0-D3(BJ) and r²SCAN. The last lacks long-range dispersion, and any of them may prefer another site or path than the first's. Spin is assumed to be absent. Energies have no zero-point or thermal term, unless they say so.", "cells": "The film is modelled by 5 periodic cells, with no surface, which were chosen from 12 for a low energy and a wide gap. Each was built from chosen groups, with no dangling bond, by Wooten, Winer and Weaire's bond switching on our own rough springs, at a chosen 1.45 g/cm³, so its chemistry is assumed, and a deposited film has more defects. The learned potential PET-MAD-S 1.6 then relaxed each, with or without a brief anneal, and kept whichever of 50 or more local disturbances lowered it, and r²SCAN+rVV10 relaxed it to zero stress. This case tried 5 of them, with their atoms relaxed again in VASP.", "check_against_measurements": "This case has no verdict of its own. r²SCAN+rVV10's medians, with zero-point energy, were compared with measurements by marks that were set beforehand. Plain, melt-quenched amorphous SiO₂ passes, against silica glass. For He, Ne, H₂, O₂, Ar and N₂ the barriers to diffusion are off by 0.11 eV (14%) on average, and the permeabilities, at 200 to 1,000 °C, by a factor of 5. With Kr too, the permeabilities' activation energies are off by 0.16 eV (19%). Ar's barriers are too high, and O₂'s and N₂'s too low. SiO₂ of ordinary density that was built by bond switching is too open: its permeabilities are about 30 times too high, and their activation energies just miss their mark of 25%. A looser set of four barriers to diffusion, whose real films may differ from these cells, is off by 44%, and misses its mark of 35%. He's in amorphous ZrSiO₄ is within 1%, and water's is too low by under 10% in SiO₂ and by about a quarter in porous SiCOH, but H₂'s in hydrogenated carbon is six times too high. Against membranes that probably have pores or defects, with no mark, the activation energies of He and H₂ in SiC:H are six to eight times too high, and in the most methylated SiCOH, He's is about 20% too high and CO₂'s a third of the measured one. So a deposited film may pass a gas far more easily than these cells do.", "known_errors": "These are of the barrier to permeation in r²SCAN+rVV10, with percentages of the values' mean size. A case's cells scatter by 0.42 eV (37%) on average, as a standard deviation, so a median of five is itself rough. In cells of 22 films, nearly all of light elements, eight k-points or single points in a second code (our DFT code) each moved it by under 0.01 eV (under 1%) on average. Relaxing at the final settings moved it by 0.02 eV (1%), mostly through one cell that fell by a fifth. In the learned potential, eight copies of the cell with one molecule lowered it by 0.04 eV (3%) on average, and by up to 0.12 eV, in the 20 that converged. A harder search from another seed gave the same value, to 0.03 eV, in 24 of 28 cells, a lower one in two, a higher one in one, and no path in one. ", "film_alone": {"atoms_in_a_cell": {"Si": 27, "C": 18, "O": 45, "H": 54}, "density_g_per_cm3": 1.61, "median_gap_at_Γ_eV": {"r²SCAN+rVV10": 6.12, "rev-vdW-DF2": 5.34, "PBE0-D3(BJ)": 7.88, "r²SCAN": 6.26}}, "definitions": "A cell's path is the lowest that was found on which the gas can go on without end, in any one direction, through the periodic film. A window is a narrow place between two voids, and a top is a maximum of the energy along a path. The barrier to permeation is the highest top's energy minus the free gas's, and is negative where the whole path lies below that. The barrier to diffusion is that top's energy minus the cell's lowest site's, for a gas that has come to equilibrium among the sites. The gas has to stay whole, with no new covalent bond, though it may bind to a metal's ion, and H₂O, NH₃, HF and H₂ to any cation. Nothing here includes pinholes, cracks, grain boundaries, pores wider than a cell or transport after a reaction, any of which can carry far more in a real film. The potential searched the windows, dropping any hop in which the gas reacts, and it alone shows that a path joins up. DFT converged those of its tops that could be the highest, and their rivals, and then relaxed to both sides of the highest. A ring is a loop of the film's bonds at that top. The gas is followed in straight lines from the top to the minima on both sides, and may cross the smallest ring well before or after the top, which counts only if that ring is still whole. A larger ring is also named if one was found around the gas at the top. A top's lowest vibration is taken for the one along the path, and is left out. The gas's vibrations are harmonic, with the film held. One whose force constant is negative or under 0.05 eV/Å² is listed as soft, and is raised to that wherever it's used. The film's strain energy is that of its atoms as they stand, with the gas taken away, minus the relaxed film's. Two of the film's atoms count as bonded up to 0.33 Å beyond their covalent radii's sum, but not a metal to a metal, Si or Ge, nor two cations that only share an edge. A bond is listed as broken or made only if their distance also changes by more than 0.5 Å.", "cells_with_a_value": 5, "median_barrier_to_permeation_eV": {"r²SCAN+rVV10": 0.06, "rev-vdW-DF2": 0.08, "PBE0-D3(BJ)": 0.03, "r²SCAN": 0.14}, "methods_with_dispersion_agree_on_that": {"on_the_sign": true, "spread_eV": 0.05, "as_a_percent_of_r²SCAN+rVV10's": 83}, "median_barrier_to_diffusion_eV": {"r²SCAN+rVV10": 0.17, "rev-vdW-DF2": 0.2, "PBE0-D3(BJ)": 0.17, "r²SCAN": 0.16}, "r²SCAN+rVV10's_medians_with_the_gas's_zero-point_energy_eV": {"permeation": 0.13, "diffusion": 0.19}, "rough_permeability": {"about": "By transition-state theory at each cell's highest top alone: (kT/h) × (q_top/q_gas) × exp(−E/kT) × L²/(3V) ÷ RT. E is the barrier to permeation with no zero-point energy, L the path's repeat and V the cell's volume. q_top is the partition function of the gas's vibrations there, less the lowest, and q_gas the free ideal gas's in a unit volume, both from the bottoms of their wells. Every method takes r²SCAN+rVV10's vibrations. For a dilute gas, the flux through a film is this times the difference in pressure, divided by the thickness. It leaves out other paths and tops, tunnelling, the film's own motion and any change in the film on heating. It's therefore uncertain by a power of ten at best, and by many where the barrier is high, the film is cold or the cells differ.", "median_log10_of_mol_per_m_s_Pa": {"25 °C": {"r²SCAN+rVV10": -14.5, "rev-vdW-DF2": -14.8, "PBE0-D3(BJ)": -14.0, "r²SCAN": -15.8}, "200 °C": {"r²SCAN+rVV10": -13.8, "rev-vdW-DF2": -13.9, "PBE0-D3(BJ)": -13.4, "r²SCAN": -14.5}, "400 °C": {"r²SCAN+rVV10": -13.3, "rev-vdW-DF2": -13.4, "PBE0-D3(BJ)": -13.1, "r²SCAN": -13.8}}, "r²SCAN+rVV10's_in_each_cell": {"25 °C": [-18.8, -13.7, -14.5, -13.1, -15.5], "200 °C": [-16.5, -13.1, -13.8, -12.7, -14.1], "400 °C": [-15.4, -12.8, -13.3, -12.4, -13.4]}}, "by_cell": {"cell 1": {"search": "The potential tried 74 windows and relaxed 44 hops among 39 sites, in 27,006 force calls. The path repeats after 15.8 Å. DFT was run at 4 of its 6 tops, and at 3 of rival paths.", "highest_top": {"energy_above_the_free_gas_eV": {"r²SCAN+rVV10": 0.28, "rev-vdW-DF2": 0.34, "PBE0-D3(BJ)": 0.26, "r²SCAN": 0.36}, "r²SCAN+rVV10": {"it_is": "the highest of a few structures that were relaxed across the path, as no saddle converged near the proposed one", "zero-point_energy_above_the_free_gas's_eV": 0.1, "gas's_wavenumbers_per_cm": [280, 320, 410, 610, 4450], "gas's_bonds_Å": [0.74], "nearest_contacts_Å": "H···O 2.29, H···H 2.29, H···O 2.34, H···H 2.44, H···H 2.54, H···H 2.61", "gas's_Bader_charge": 0.0, "from_its_centre_to_the_untouched_film's_nearest_atom_Å": 1.8, "film's_largest_move_Å": "H 0.66", "film's_strain_energy_eV": 0.17, "film's_bonds_changed": "none", "gas's_atoms_from_its_centre_Å": "H 0.00 0.13 -0.35; H 0.00 -0.13 0.35", "film's_atoms_within_4_Å_of_that_centre": "H 1.30 -1.90 -0.74; O 0.61 1.22 2.16; O -1.11 -0.20 -2.32; H -0.57 -1.62 1.99; H -2.50 -0.87 0.40; H -0.32 -2.61 -0.60; O -0.07 2.73 0.04; C 0.50 -2.40 -1.30; H 1.15 -1.92 1.72; Si 1.07 2.40 1.14; C 0.42 -1.63 2.47; O 2.35 1.92 0.27; Si -0.09 -1.39 -2.72; Si -2.52 0.35 -1.74; O -2.27 1.83 -1.14; C -3.20 -0.77 -0.44; Si 0.84 0.01 3.21; Si -1.67 2.90 -0.11; O 1.15 -0.68 -3.49; H 0.52 2.85 -2.44; O -2.33 2.67 1.35; H 0.88 -3.36 -1.67; O 3.82 -0.12 -0.45; H -2.66 0.43 2.83; H -3.39 -1.78 -0.84"}}, "barrier_to_diffusion_eV": {"r²SCAN+rVV10": 0.38, "rev-vdW-DF2": 0.46, "PBE0-D3(BJ)": 0.39, "r²SCAN": 0.39}, "the_step_across_that_top_in_r²SCAN+rVV10": {"gas's_move_Å": 4.3, "film's_largest_move_Å": 1.8, "smallest_ring_found_that_the_gas_passes_through": "Si₇O₇", "larger_ring_found_around_the_gas_at_the_top": "Si₁₁O₁₁", "top_above_the_minima_on_its_two_sides,_at_the_relaxations'_settings_eV": [0.12, 0.19]}}, "cell 2": {"search": "The potential tried 75 windows and relaxed 50 hops among 38 sites, in 17,889 force calls. The path repeats after 17.4 Å. DFT was run at 8 of its 9 tops, and at 5 of rival paths.", "highest_top": {"energy_above_the_free_gas_eV": {"r²SCAN+rVV10": 0.03, "rev-vdW-DF2": 0.01, "PBE0-D3(BJ)": 0.0, "r²SCAN": 0.1}, "r²SCAN+rVV10": {"it_is": "a converged saddle", "zero-point_energy_above_the_free_gas's_eV": 0.07, "gas's_wavenumbers_per_cm": [220, 240, 270, 370, 4380], "gas's_bonds_Å": [0.744], "nearest_contacts_Å": "H···H 2.34, H···H 2.43, H···O 2.43, H···H 2.53, H···H 2.56, H···C 2.93", "gas's_Bader_charge": 0.0, "from_its_centre_to_the_untouched_film's_nearest_atom_Å": 1.9, "film's_largest_move_Å": "H 0.74", "film's_strain_energy_eV": 0.05, "film's_bonds_changed": "none", "gas's_atoms_from_its_centre_Å": "H 0.10 -0.29 0.21; H -0.10 0.29 -0.21", "film's_atoms_within_4_Å_of_that_centre": "H -0.98 1.51 1.69; H 0.14 -2.24 -1.07; H 1.68 -1.45 -1.44; H 0.34 0.69 2.54; O -1.00 2.02 -1.67; C 1.05 -2.30 -1.68; C -0.48 1.40 2.66; O 0.66 3.33 -0.15; H -0.94 -1.27 3.19; O -3.24 0.63 -1.54; Si -2.27 1.46 -2.51; H 2.03 -1.53 2.67; H -1.20 0.97 3.37; Si -0.18 3.43 -1.54; H 1.59 -3.22 -1.41; H -3.45 -1.77 0.37"}}, "barrier_to_diffusion_eV": {"r²SCAN+rVV10": 0.14, "rev-vdW-DF2": 0.15, "PBE0-D3(BJ)": 0.13, "r²SCAN": 0.13}, "the_step_across_that_top_in_r²SCAN+rVV10": {"gas's_move_Å": 4.3, "film's_largest_move_Å": 0.2, "smallest_ring_found_that_the_gas_passes_through": "our search found none, but can miss a large one", "top_above_the_minima_on_its_two_sides,_at_the_relaxations'_settings_eV": [0.07, 0.13]}}, "cell 3": {"search": "The potential tried 74 windows and relaxed 61 hops among 57 sites, in 26,408 force calls. The path repeats after 12.3 Å. DFT was run at 5 of its 7 tops, and at 7 of rival paths.", "highest_top": {"energy_above_the_free_gas_eV": {"r²SCAN+rVV10": 0.06, "rev-vdW-DF2": 0.08, "PBE0-D3(BJ)": 0.03, "r²SCAN": 0.14}, "r²SCAN+rVV10": {"it_is": "a converged saddle", "zero-point_energy_above_the_free_gas's_eV": 0.07, "gas's_wavenumbers_per_cm": [190, 250, 290, 400, 4390], "gas's_bonds_Å": [0.744], "nearest_contacts_Å": "H···H 2.11, H···H 2.17, H···H 2.38, H···O 2.47, H···H 2.55, H···C 2.89", "gas's_Bader_charge": 0.0, "from_its_centre_to_the_untouched_film's_nearest_atom_Å": 1.58, "film's_largest_move_Å": "H 0.99", "film's_strain_energy_eV": 0.07, "film's_bonds_changed": "none", "gas's_atoms_from_its_centre_Å": "H -0.23 0.02 0.29; H 0.23 -0.02 -0.29", "film's_atoms_within_4_Å_of_that_centre": "H 2.12 0.68 0.51; H -0.01 0.24 2.38; H -2.41 -0.61 -0.43; H -1.38 -1.54 -1.56; O 1.51 0.22 -2.39; C -2.30 -0.95 -1.47; H 1.11 -2.12 1.99; H 0.66 2.90 -1.03; C 2.71 1.30 1.19; O -0.90 1.16 -2.90; C -0.26 -0.15 3.37; H 2.19 2.26 1.32; Si 0.68 1.49 -3.00; H 2.15 -2.54 -1.01; H -0.75 -1.12 3.24; Si -2.33 0.43 -2.68; H 2.75 0.80 2.16; H 3.45 -1.41 -0.53; C 1.02 3.02 -2.05; H 1.54 -3.43 0.88; C 3.03 -1.99 -1.36; H -3.14 -1.61 -1.70; Si 2.59 -0.94 -2.79; C 1.34 -3.19 1.93; H 0.67 -0.29 3.93"}}, "barrier_to_diffusion_eV": {"r²SCAN+rVV10": 0.17, "rev-vdW-DF2": 0.2, "PBE0-D3(BJ)": 0.17, "r²SCAN": 0.16}, "the_step_across_that_top_in_r²SCAN+rVV10": {"gas's_move_Å": 3.0, "film's_largest_move_Å": 0.7, "smallest_ring_found_that_the_gas_passes_through": "our search found none, but can miss a large one", "top_above_the_minima_on_its_two_sides,_at_the_relaxations'_settings_eV": [0.11, 0.06]}}, "cell 4": {"search": "The potential tried 72 windows and relaxed 38 hops among 40 sites, in 17,185 force calls. The path repeats after 12.3 Å. DFT was run at 5 of its 5 tops, and at 0 of rival paths.", "highest_top": {"energy_above_the_free_gas_eV": {"r²SCAN+rVV10": 0.01, "rev-vdW-DF2": 0.05, "PBE0-D3(BJ)": -0.02, "r²SCAN": 0.08}, "r²SCAN+rVV10": {"it_is": "the highest of a few structures that were relaxed across the path, as no saddle converged near the proposed one", "zero-point_energy_above_the_free_gas's_eV": 0.06, "gas's_wavenumbers_per_cm": ["soft", 170, 210, 420, 4390], "gas's_bonds_Å": [0.744], "nearest_contacts_Å": "H···H 2.38, H···H 2.53, H···H 2.57, H···O 2.66, H···O 2.80, H···C 2.93", "gas's_Bader_charge": 0.0, "from_its_centre_to_the_untouched_film's_nearest_atom_Å": 2.01, "film's_largest_move_Å": "H 0.67", "film's_strain_energy_eV": 0.05, "film's_bonds_changed": "none", "gas's_atoms_from_its_centre_Å": "H 0.17 0.18 0.28; H -0.17 -0.18 -0.28", "film's_atoms_within_4_Å_of_that_centre": "H 1.55 -0.58 -1.87; H 1.56 1.17 -1.65; H -2.59 0.44 -0.66; O -2.08 -0.64 1.73; O -0.28 0.98 2.77; C 1.84 0.36 -2.33; Si -1.85 0.79 2.41; H 0.39 -2.75 1.48; H 1.96 -1.06 2.37; O -2.26 1.95 1.38; O -2.10 -2.57 -0.05; H 2.18 2.39 0.87; Si -2.00 -2.25 1.54; H 0.19 -2.65 -2.30; C -0.42 -2.94 2.19; C -3.60 0.13 -0.93; H 2.78 0.51 2.55; C 2.23 -0.28 3.09; H 2.93 0.38 -2.44; Si 0.73 0.40 3.90"}}, "barrier_to_diffusion_eV": {"r²SCAN+rVV10": 0.09, "rev-vdW-DF2": 0.16, "PBE0-D3(BJ)": 0.09, "r²SCAN": 0.1}, "the_step_across_that_top_in_r²SCAN+rVV10": {"gas's_move_Å": 3.3, "film's_largest_move_Å": 0.7, "smallest_ring_found_that_the_gas_passes_through": "our search found none, but can miss a large one", "top_above_the_minima_on_its_two_sides,_at_the_relaxations'_settings_eV": [0.06, 0.01]}}, "cell 5": {"search": "The potential tried 74 windows and relaxed 56 hops among 69 sites, in 28,244 force calls. The path repeats after 16.9 Å. DFT was run at 3 of its 6 tops, and at 3 of rival paths.", "highest_top": {"energy_above_the_free_gas_eV": {"r²SCAN+rVV10": 0.16, "rev-vdW-DF2": 0.26, "PBE0-D3(BJ)": 0.15, "r²SCAN": 0.25}, "r²SCAN+rVV10": {"it_is": "a converged saddle", "zero-point_energy_above_the_free_gas's_eV": 0.06, "gas's_wavenumbers_per_cm": ["soft", 210, 240, 460, 4410], "gas's_bonds_Å": [0.743], "nearest_contacts_Å": "H···H 2.20, H···H 2.29, H···O 2.53, H···H 2.74, H···H 2.81, H···H 2.88", "gas's_Bader_charge": 0.0, "from_its_centre_to_the_untouched_film's_nearest_atom_Å": 1.39, "film's_largest_move_Å": "H 1.44", "film's_strain_energy_eV": 0.15, "film's_bonds_changed": "none", "gas's_atoms_from_its_centre_Å": "H 0.35 0.03 0.11; H -0.35 -0.03 -0.11", "film's_atoms_within_4_Å_of_that_centre": "H -0.64 0.49 -2.23; H -0.87 2.20 -0.21; O 0.48 -1.71 1.94; H 0.99 -0.09 -2.56; H -0.87 0.73 2.63; H -1.95 1.90 1.15; C 0.18 0.52 -2.95; C -1.79 2.53 0.27; Si -1.04 -1.72 2.51; O 2.03 -2.58 -0.06; H 3.16 -0.36 0.94; C -1.56 -0.03 3.01; O -2.04 -2.36 1.38; Si 1.53 -2.85 1.45; H 3.26 1.40 0.85; H -2.56 0.19 2.61; O 1.53 2.76 -1.88; H 1.22 2.53 2.63; C 3.54 0.53 1.46; H -0.18 0.07 -3.87; H 3.04 0.59 2.43; H -1.63 3.56 0.60; Si 0.72 2.26 -3.21"}}, "barrier_to_diffusion_eV": {"r²SCAN+rVV10": 0.3, "rev-vdW-DF2": 0.42, "PBE0-D3(BJ)": 0.32, "r²SCAN": 0.32}, "the_step_across_that_top_in_r²SCAN+rVV10": {"gas's_move_Å": 5.2, "film's_largest_move_Å": 1.1, "smallest_ring_found_that_the_gas_passes_through": "Si₁₂O₁₂", "larger_ring_found_around_the_gas_at_the_top": "Si₁₃O₁₃", "top_above_the_minima_on_its_two_sides,_at_the_relaxations'_settings_eV": [0.3, 0.16]}}}, "run_times": ["r²SCAN+rVV10 relaxation and vibrations of the free gas, in VASP (2 atoms): 198 s on 16 vCPUs (AMD EPYC).", "single points in r²SCAN+rVV10, then rev-vdW-DF2, then r²SCAN, then PBE0-D3(BJ), in VASP, 16 runs (2 to 146 atoms): 162 to 2,418 s each on 16 vCPUs (AMD EPYC, Intel Xeon).", "r²SCAN+rVV10 relaxation of the film alone, in VASP, 10 runs (144 atoms): 234 to 1,167 s each on 16 vCPUs (AMD EPYC, Intel Xeon).", "the search for sites and paths with the learned potential PET-MAD-S 1.6, 5 runs (146 atoms): 2,582 to 6,743 s each on 16 vCPUs (AMD EPYC).", "r²SCAN+rVV10 relaxation of the gas at a site, in VASP, 20 runs (146 atoms): 144 to 732 s each on 16 vCPUs (AMD EPYC, Intel Xeon).", "r²SCAN+rVV10 search for the saddle at a top, in VASP, 43 runs (146 atoms): 355 to 2,329 s each on 16 vCPUs (AMD EPYC, Intel Xeon).", "r²SCAN+rVV10 relaxations from both sides of the highest top, in VASP, 5 runs (146 atoms): 923 to 2,068 s each on 16 vCPUs (AMD EPYC, Intel Xeon).", "single points in r²SCAN+rVV10, in VASP, 10 runs (144 atoms): 260 to 579 s each on 16 vCPUs (AMD EPYC, Intel Xeon).", "r²SCAN+rVV10 vibrations of the gas in the held film, in VASP, 10 runs (146 atoms): 483 to 882 s each on 16 vCPUs (AMD EPYC, Intel Xeon)."]}